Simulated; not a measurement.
{"material": "amorphous SiO₂/largely crystalline HfO₂ with an oxide layer of 50% B and 50% La", "family": "dipole layers between amorphous silica and largely crystalline hafnia", "design": {"dopant": "B", "codopant": "La", "share": 50}, "added_cations_1e14_per_cm2": {"B": 3.63, "La": 3.63}, "method": "Learned potentials made this structure. NEP89 quenched the two films, and PET-MAD relaxed them, and then, with every mass set to 25 u, melted the middle of the stack at 5000 K, held it at 3200 K for 4.5 ps, cooled it to 1400 K in 9 ps and then to 100 K, and relaxed it. r²SCAN at 500 eV (PAW, Γ point, dipole correction) then relaxed it for up to 12 steps, towards 0.12 eV/Å. Atoms tagged 0 stayed where the potentials put them, and those tagged 2 moved as one body. The undoped stacks' and crystalline oxides' values were calculated beforehand in the DFT code, with the same PAW files. A threshold shift is the vacuum step of a blank, which is the same stack with a layer of HfO₂, less this stack's.", "check_against_measurements": "This method missed its check: for six elements, differences between mean shifts were 0.32 V off, where 0.25 was allowed and predicting no change gives 0.44. That supports a large change's direction, and not its size. The other quantities are unchecked.", "limits": "There is no silicon channel, gate metal or fixed charge, and the layer was put at the interface by hand. The potentials have no explicit long-range electrostatics. PET-MAD's energies favour large dipoles more than r²SCAN's do, so it probably exaggerates differences between layers. The slab's free faces can set its gap. The melt's height is fixed by an assumed volume for each oxide, which the added thickness mostly repeats.", "note": "This is one small glass. Its step scatters from glass to glass by 0.6 to 1.2 V, depending on the layer, so only the mean of many is a prediction. A state's shares are as the DFT code divides it among the atoms, and another division would give other shares.", "zero_of_the_shifts": "The blank only adds HfO₂ to HfO₂, which should shift nothing, yet its vacuum step lies 0.26 ± 0.05 V from that of the stack with no layer, for an unknown cause. So the zero of these shifts is unsure by about that much, and those from the blank were mostly more negative than the measured ones.", "threshold_shift_of_all_cells_V": {"mean": -0.439, "standard_error": 0.071, "cells": 127, "mean_from_the_stack_with_no_layer": -0.179}, "r2SCAN": {"vacuum_step_hafnia_less_silica_eV": -0.936, "slab_gap_eV": 4.234, "highest_filled_state_shares": {"O": 0.94, "Si": 0.01, "Hf": 0.02, "La": 0.0, "B": 0.03}, "lowest_empty_state_shares": {"O": 0.47, "Si": 0.01, "Hf": 0.21, "La": 0.3, "B": 0.02}, "threshold_shift_V": 0.202, "largest_force_left_eV_per_angstrom": 0.067, "dopants": {"B": {"effective_coordination_number": 3.21, "oxygen_bond_angstrom": 1.399, "share_of_its_oxygens_on_Si": 0.25, "share_of_its_oxygens_on_Hf": 0.67}, "La": {"effective_coordination_number": 6.12, "oxygen_bond_angstrom": 2.476, "share_of_its_oxygens_on_Si": 0.35, "share_of_its_oxygens_on_Hf": 0.74}}, "Si_O_Si_bridges": 43, "oxygens_on_one_Si": 10, "O_O_bonds": 0}, "structure_from_the_learned_potentials": {"cell_angstrom": [10.5, 10.5, 29.0], "elements": "O O Si O O O O O O O Si O O O Si Si O O Si Si O O Si Si O O Si O Si Si O Si Si Si Si Si O Si Si O Si O Si O O O O O Si O O O O O O Si O O O O O O O Si O O Si O O O O O O Hf Hf Hf O O O Hf O O O O O Hf O O O Hf Hf Hf O O O Hf O O O O O Hf O O O O O O O Hf O O O O Hf O Hf O O Hf Hf O O O Hf O O O O O Hf O Hf Hf Hf Hf O Hf O O O Hf O Hf O O La O La La O O O O B O B O B B O La O O", "tags": "10100010110100101111011010000011100011111111101011110000100000100001011122112221211122111112122221211212212122121111121221112222222111121112222111111111111111111111", "positions_angstrom": [[8.571, 8.91, 10.05], [10.096, 2.97, 6.084], [1.301, 9.489, 11.078], [10.276, 7.886, 8.207], [8.275, 9.634, 7.564], [0.673, 5.413, 7.326], [8.547, 5.204, 10.193], [6.567, 9.819, 5.419], [1.299, 6.168, 9.701], [1.172, 0.183, 12.177], [7.968, 6.648, 6.433], [6.359, 4.034, 11.012], [10.433, 0.871, 7.629], [6.603, 4.826, 8.425], [6.5, 7.388, 12.103], [10.237, 1.318, 6.074], [6.281, 1.88, 12.446], [0.14, 1.354, 14.216], [8.729, 4.257, 14.601], [1.643, 4.968, 10.736], [8.426, 7.992, 5.577], [3.952, 1.607, 11.205], [7.272, 3.055, 11.947], [3.906, 7.888, 7.983], [3.743, 6.535, 11.342], [9.047, 0.356, 5.45], [1.273, 0.52, 8.46], [5.052, 3.951, 6.604], [8.095, 9.594, 5.951], [8.754, 8.41, 8.516], [8.545, 2.692, 10.928], [4.033, 8.07, 10.934], [3.318, 2.416, 9.923], [2.573, 0.771, 5.92], [4.541, 2.48, 7.054], [5.128, 10.182, 6.084], [2.816, 9.085, 11.147], [0.112, 10.484, 13.383], [9.113, 8.785, 11.584], [8.078, 7.786, 12.318], [6.925, 5.186, 10.003], [5.355, 8.581, 11.786], [4.702, 1.41, 12.706], [2.857, 3.93, 10.36], [1.564, 5.627, 17.648], [2.347, 10.496, 7.355], [4.789, 10.46, 13.478], [4.578, 6.407, 7.834], [9.412, 3.828, 10.101], [0.328, 3.989, 10.857], [6.434, 6.565, 10.696], [3.854, 2.312, 13.751], [7.896, 7.128, 8.002], [5.435, 1.147, 6.766], [3.135, 2.264, 6.258], [9.962, 4.317, 7.046], [9.206, 10.06, 12.635], [4.354, 2.448, 8.661], [2.32, 7.533, 7.744], [6.473, 6.124, 6.076], [8.878, 5.3, 6.323], [1.109, 0.936, 5.239], [4.374, 8.384, 9.409], [0.96, 6.769, 8.22], [9.624, 3.639, 8.493], [4.681, 8.892, 6.97], [5.628, 5.337, 7.227], [1.957, 1.72, 9.323], [3.78, 10.468, 5.16], [0.187, 8.35, 11.489], [0.514, 9.267, 14.471], [0.888, 9.933, 9.584], [5.706, 5.714, 21.829], [6.961, 2.212, 23.41], [10.142, 1.656, 16.175], [5.343, 5.764, 19.671], [8.429, 5.716, 22.016], [5.707, 2.212, 21.828], [5.669, 0.463, 23.785], [2.756, 3.904, 17.572], [5.667, 7.468, 23.785], [1.779, 3.743, 19.372], [9.836, 2.149, 18.158], [3.788, 9.108, 17.969], [0.414, 3.964, 23.777], [9.545, 7.464, 22.304], [3.3, 4.574, 15.708], [8.05, 5.357, 15.574], [7.899, 8.012, 16.558], [5.375, 2.087, 19.52], [8.24, 0.44, 18.569], [6.963, 9.21, 23.41], [9.616, 0.51, 20.206], [3.181, 2.215, 22.025], [5.709, 9.209, 21.827], [9.544, 3.964, 22.302], [0.415, 0.463, 23.778], [4.551, 7.508, 20.198], [8.431, 9.213, 22.017], [4.479, 0.444, 20.224], [3.927, 6.888, 15.616], [4.293, 7.467, 22.315], [6.023, 0.365, 18.145], [8.11, 7.462, 23.834], [2.856, 3.964, 23.837], [9.688, 9.177, 18.307], [5.668, 3.966, 23.786], [4.736, 3.926, 20.181], [8.108, 3.964, 23.829], [1.706, 9.213, 23.41], [9.794, 4.115, 20.041], [0.414, 7.464, 23.778], [9.715, 7.373, 20.192], [8.849, 3.016, 15.688], [8.254, 7.636, 18.651], [8.701, 0.417, 16.644], [0.575, 2.164, 19.743], [0.457, 5.708, 21.821], [7.231, 5.82, 19.157], [1.707, 5.712, 23.409], [6.962, 5.714, 23.41], [6.095, 7.836, 17.935], [9.604, 6.146, 17.931], [1.528, 2.64, 16.441], [9.544, 0.465, 22.304], [3.179, 9.216, 22.025], [2.855, 0.464, 23.84], [3.18, 5.716, 22.023], [0.454, 2.212, 21.823], [8.11, 0.462, 23.832], [4.295, 0.465, 22.316], [1.563, 0.485, 19.311], [4.559, 8.484, 14.059], [0.585, 9.285, 19.697], [5.329, 9.267, 19.426], [4.295, 3.966, 22.313], [4.247, 2.492, 17.874], [2.938, 7.287, 17.551], [1.69, 7.617, 19.253], [0.456, 9.209, 21.823], [8.427, 2.213, 22.016], [1.708, 2.213, 23.409], [2.853, 7.464, 23.838], [0.506, 5.762, 19.458], [7.928, 3.785, 13.262], [3.656, 5.423, 13.642], [9.793, 6.947, 15.559], [7.4, 9.282, 19.542], [1.984, 3.546, 13.95], [8.338, 4.104, 17.969], [5.757, 8.946, 15.785], [7.312, 2.299, 19.12], [4.061, 5.634, 18.141], [10.234, 4.834, 14.347], [1.673, 8.956, 15.249], [5.961, 7.048, 13.567], [3.049, 6.347, 12.631], [1.448, 7.982, 16.195], [6.535, 8.259, 16.676], [3.703, 5.688, 15.001], [2.857, 9.6, 15.158], [4.359, 0.431, 16.452], [2.942, 7.628, 13.269], [1.823, 5.534, 12.258]]}, "structure_after_r2SCAN": {"cell_angstrom": [10.5, 10.5, 29.0], "elements": "O O Si O O O O O O O Si O O O Si Si O O Si Si O O Si Si O O Si O Si Si O Si Si Si Si Si O Si Si O Si O Si O O O O O Si O O O O O O Si O O O O O O O Si O O Si O O O O O O Hf Hf Hf O O O Hf O O O O O Hf O O O Hf Hf Hf O O O Hf O O O O O Hf O O O O O O O Hf O O O O Hf O Hf O O Hf Hf O O O Hf O O O O O Hf O Hf Hf Hf Hf O Hf O O O Hf O Hf O O La O La La O O O O B O B O B B O La O O", "tags": "10100010110100101111011010000011100011111111101011110000100000100001011122112221211122111112122221211212212122121111121221112222222111121112222111111111111111111111", "positions_angstrom": [[8.5, 8.905, 10.026], [10.096, 2.97, 6.084], [1.238, 9.521, 11.053], [10.276, 7.886, 8.207], [8.275, 9.634, 7.564], [0.673, 5.413, 7.326], [8.503, 5.198, 10.205], [6.567, 9.819, 5.419], [1.198, 6.185, 9.704], [1.117, 0.26, 12.1], [7.968, 6.648, 6.433], [6.229, 4.052, 10.902], [10.433, 0.871, 7.629], [6.603, 4.826, 8.425], [6.433, 7.455, 12.112], [10.237, 1.318, 6.074], [6.165, 1.97, 12.44], [-0.067, 1.627, 13.948], [8.572, 4.454, 14.393], [1.553, 4.952, 10.671], [8.426, 7.992, 5.577], [3.84, 1.74, 11.219], [7.147, 3.104, 11.848], [3.906, 7.888, 7.983], [3.681, 6.566, 11.21], [9.047, 0.356, 5.45], [1.273, 0.52, 8.46], [5.052, 3.951, 6.604], [8.095, 9.594, 5.951], [8.754, 8.41, 8.516], [8.427, 2.679, 10.86], [3.973, 8.116, 10.881], [3.273, 2.467, 9.876], [2.573, 0.771, 5.92], [4.541, 2.48, 7.054], [5.128, 10.182, 6.084], [2.767, 9.16, 11.032], [-0.055, 10.708, 13.208], [9.032, 8.862, 11.551], [8.006, 7.902, 12.357], [6.885, 5.229, 9.994], [5.28, 8.633, 11.75], [4.582, 1.523, 12.695], [2.785, 3.986, 10.225], [1.226, 5.845, 17.416], [2.347, 10.496, 7.355], [4.641, 10.553, 13.382], [4.578, 6.407, 7.834], [9.342, 3.81, 10.088], [0.264, 3.947, 10.854], [6.432, 6.608, 10.718], [3.753, 2.364, 13.818], [7.896, 7.128, 8.002], [5.435, 1.147, 6.766], [3.135, 2.264, 6.258], [9.962, 4.317, 7.046], [9.079, 10.256, 12.422], [4.354, 2.448, 8.661], [2.32, 7.533, 7.744], [6.473, 6.124, 6.076], [8.878, 5.3, 6.323], [1.109, 0.936, 5.239], [4.398, 8.426, 9.379], [0.96, 6.769, 8.22], [9.624, 3.639, 8.493], [4.681, 8.892, 6.97], [5.628, 5.337, 7.227], [1.934, 1.731, 9.304], [3.78, 10.468, 5.16], [0.108, 8.413, 11.514], [0.238, 9.55, 14.376], [0.816, 9.939, 9.555], [5.275, 5.95, 21.518], [6.53, 2.448, 23.1], [9.847, 1.8, 15.933], [4.994, 5.994, 19.391], [7.998, 5.953, 21.705], [5.275, 2.449, 21.518], [5.238, 0.7, 23.475], [2.408, 4.105, 17.386], [5.236, 7.705, 23.474], [1.388, 3.951, 19.143], [9.452, 2.342, 17.858], [3.422, 9.358, 17.678], [-0.017, 4.201, 23.466], [9.114, 7.701, 21.993], [2.958, 4.764, 15.536], [7.83, 5.537, 15.334], [7.536, 8.155, 16.33], [5.006, 2.317, 19.227], [7.842, 0.644, 18.239], [6.532, 9.447, 23.1], [9.197, 0.728, 19.899], [2.75, 2.452, 21.714], [5.278, 9.446, 21.516], [9.112, 4.201, 21.992], [-0.016, 0.7, 23.467], [4.13, 7.729, 19.871], [8.0, 9.45, 21.706], [4.081, 0.685, 19.916], [3.683, 7.044, 15.443], [3.862, 7.704, 22.004], [5.666, 0.585, 17.852], [7.679, 7.699, 23.523], [2.424, 4.201, 23.526], [9.314, 9.376, 17.993], [5.236, 4.203, 23.475], [4.342, 4.154, 19.874], [7.677, 4.201, 23.518], [1.274, 9.45, 23.1], [9.397, 4.326, 19.737], [-0.018, 7.701, 23.467], [9.32, 7.617, 19.908], [8.611, 3.188, 15.436], [7.873, 7.832, 18.405], [8.35, 0.604, 16.324], [0.158, 2.382, 19.456], [0.026, 5.945, 21.51], [6.881, 6.012, 18.888], [1.276, 5.949, 23.098], [6.531, 5.951, 23.1], [5.698, 7.993, 17.693], [9.259, 6.363, 17.683], [1.23, 2.803, 16.22], [9.113, 0.702, 21.994], [2.747, 9.453, 21.714], [2.423, 0.702, 23.529], [2.748, 5.952, 21.712], [0.022, 2.449, 21.512], [7.679, 0.7, 23.521], [3.864, 0.702, 22.005], [1.146, 0.71, 19.019], [4.362, 8.572, 13.927], [0.179, 9.512, 19.401], [4.924, 9.508, 19.121], [3.864, 4.203, 22.003], [3.915, 2.707, 17.57], [2.634, 7.505, 17.38], [1.304, 7.843, 19.009], [0.024, 9.446, 21.512], [7.996, 2.45, 21.706], [1.276, 2.45, 23.098], [2.422, 7.701, 23.527], [0.135, 5.982, 19.189], [7.802, 3.973, 13.056], [3.614, 5.505, 13.508], [9.511, 7.171, 15.389], [7.011, 9.491, 19.236], [1.779, 3.648, 13.825], [7.983, 4.312, 17.666], [5.462, 9.167, 15.589], [6.932, 2.524, 18.795], [3.718, 5.803, 17.883], [10.074, 5.037, 14.186], [1.423, 9.165, 15.07], [5.838, 7.141, 13.555], [2.975, 6.38, 12.494], [1.197, 8.188, 15.996], [6.186, 8.417, 16.46], [3.488, 5.83, 14.846], [2.611, 9.757, 14.878], [4.09, 0.725, 16.062], [2.788, 7.671, 13.07], [1.758, 5.542, 12.163]]}, "run_times": ["melt and quench of 2 cells with the learned potential PET-MAD, 64 runs (164 atoms): 2,577 to 6,967 s each on 4 vCPUs (AMD EPYC, Intel Xeon).", "r²SCAN relaxation, 128 runs (164 atoms): 108 to 1,309 s each on 16 vCPUs (AMD EPYC, Intel Xeon).", "HSE06 single point, 4 runs (164 atoms): 462 to 639 s each on 16 vCPUs (AMD EPYC)."]}